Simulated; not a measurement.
{"formula": "SrCa2Cu6", "space_group": "P6/mmm", "property": "Bader charges", "method": {"name": "r²SCAN, with Bader's analysis of the density", "program": "our DFT code", "known_error": "In our tests on over 100 crystals, our DFT code's and VASP's mean charges of an element differed by 0.01 e in the median, and by about 0.3 e at most, in perchlorates, where our DFT code's match a calculation with all the electrons."}, "notes": ["A Bader charge is not an oxidation state: in a salt it's usually smaller, and in an alloy it also counts how the atoms share the space.", "Our own script averages the atoms' charges, and gives any maximum of the density on a bond between two like atoms of a non-metal or metalloid to those atoms.", "Electrons between the atoms, as in an electride, count as an atom's unless the density has a maximum there."], "structure": {"cell": {"a": 7.263, "c": 3.981}, "sites": [["Sr", "1a", 0, 0, 0], ["Ca", "2c", "1/3", "2/3", 0], ["Cu", "6k", 0.3362, 0, 0.5]], "relaxed_in": "r²SCAN", "starting_structure": "a calculated one from the Alexandria database"}, "values": {"mean_charges_e": {"Sr": 1.33, "Ca": 1.39, "Cu": -0.68}, "mean_basin_volumes_Å3": {"Sr": 18.6, "Ca": 14.6, "Cu": 22.3}}, "ground_state": {"method": "r²SCAN", "program": "our DFT code", "energy_above_hull_meV_per_atom": 56, "magnetic_order": "none"}, "run_times": {"this_property": ["Our DFT code, r²SCAN single point with Bader charges (9 atoms, 637 k-points): 22 s on 4 vCPUs (AMD EPYC)."]}}